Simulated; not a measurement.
{"formula": "CaLaPt2P2", "space_group": "P-3m1", "property": "relaxed structure and formation energy", "method": {"name": "r²SCAN", "program": "our DFT code", "known_error": "On compounds other than oxides and halides in our tests, it missed measured formation enthalpies by 0.06 eV per atom and volumes by 1.6% on average. Its competing phases and elements may have used any of our builds. Put on one zero, their energies agreed within 0.13 meV per atom in nine of ten, but about one magnetic run in fifty ended in another state."}, "notes": ["A learned potential took the relaxation's first steps, and DFT finished it. No distortion of lower symmetry was looked for, except any that an order of spins or orbitals brings, so the crystal may be unstable against one.", "The values with spin–orbit coupling rest on a further run, with no atom moved. All the others leave it out. In our tests on six compounds, our DFT code and VASP differed by 0.01 eV per atom on average in the coupling's effect on the formation energy.", "The hull is built from a list of measured and predicted phases of these elements, in the same method. Most of those were relaxed by a learned potential and then loosely by DFT, which in a few left the potential's cell as it was.", "In our tests the cohesive energies of 22 transition metals missed by 0.4 eV per atom on average, and a compound carries its elements' errors in proportion.", "The states at the Fermi level are averaged over about 0.1 eV.", "Our list of phases has no other structure of this formula, so none was compared."], "values": {"formation_energy_eV_per_atom": -1.414, "energy_above_hull_meV_per_atom": 7, "cohesive_energy_eV_per_atom": 5.44, "band_gap_eV": 0.0, "states_at_fermi_level_per_eV_per_atom": 0.19, "unenhanced_sommerfeld_coefficient_mJ_per_K2_per_mol_of_atoms": 0.44, "density_g_per_cm3": 8.51, "volume_Å3_per_atom": 20.51, "magnetic_order": "none", "formation_energy_with_spin_orbit_eV_per_atom": -1.402, "band_gap_with_spin_orbit_eV": 0.0, "states_at_fermi_level_with_spin_orbit_per_eV_per_atom": 0.2, "dimensions_of_bonding": 3, "is_polar": false, "nearest_neighbours_Å": {"Pt–P": 2.39, "Ca–Pt": 3.13, "La–P": 3.16}, "neighbours": {"Ca": "6 Pt at 3.13 Å and 6 P at 3.16 Å [CaP₆ octahedron, angles 82 to 98°]", "La": "6 P at 3.16 Å and 6 Pt at 3.20 Å [LaP₆ octahedron, angles 82 to 98°]", "Pt": "3 P at 2.39 Å, 3 Ca at 3.13 Å and 3 La at 3.20 Å [PtP₃ trigonal plane]", "P": "3 Pt at 2.39 Å, 3 La at 3.16 Å and 3 Ca at 3.16 Å"}, "lowest_mixture_of_other_formulas": [{"formula": "CaPtP", "space_group": "Pmc2_1", "share_of_atoms": 0.5, "formation_energy_eV_per_atom": -1.29, "structure_is_from": "the Materials Project"}, {"formula": "LaPtP", "space_group": "P6_3/mmc", "share_of_atoms": 0.5, "formation_energy_eV_per_atom": -1.553, "structure_is_from": "the Materials Project"}], "energy_above_that_mixture_meV_per_atom": 7}, "structure": {"cell": {"a": 4.139, "c": 8.295}, "sites": [["Ca", "1a", 0, 0, 0], ["La", "1b", 0, 0, 0.5], ["Pt", "2d", "1/3", "2/3", 0.2435], ["P", "2d", "1/3", "2/3", 0.75]], "relaxed_in": "r²SCAN", "before_relaxation": {"source": "a calculated one, made by putting other elements into a structure from the Materials Project or the Crystallography Open Database and relaxing it with the learned potential PET-OMat", "space_group": "P-3m1", "cell": {"a": 4.153, "c": 8.353}, "sites": [["Ca", "1a", 0, 0, 0], ["La", "1b", 0, 0, 0.5], ["Pt", "2d", "1/3", "2/3", 0.2434], ["P", "2d", "1/3", "2/3", 0.746]]}}, "notes_on_the_results": {"notes": ["Through its 6 P, Ca shares faces with 2 La, edges with 6 Ca and 6 Pt, and corners with 12 La and 6 Pt. Through its 6 P, La shares faces with 2 Ca, edges with 6 La and 6 Pt, and corners with 12 Ca and 6 Pt. Through its 3 P, Pt shares edges with 3 Ca and 3 La, and corners with 3 Ca, 3 La and 6 Pt (Pt–P–Pt 120°).", "The formation energy is relative to fcc Ca, double hcp La, fcc Pt and black P (measured enthalpies usually start from red P or else from white P, which lies higher).", "No lower state came from starting with parallel spins."]}, "run_times": {"relaxation_and_ground_state": ["The learned potential PET-MAD, first guess at the structure, which DFT may not use (6 atoms): 12 s on 4 vCPUs (AMD EPYC).", "Our DFT code, r²SCAN single point, 5 runs (6 atoms): from 6 s (375 k-points, light settings) to 14 s (882 k-points) on 4 vCPUs (AMD EPYC), summing to 53 s.", "Our DFT code, r²SCAN relaxation (6 atoms, 405 k-points, 5 steps): 14 s on 4 vCPUs (AMD EPYC).", "Our DFT code, r²SCAN single point with band energies (6 atoms, 450 k-points, bands at 212 k-points): 23 s on 4 vCPUs (AMD EPYC).", "Our DFT code, r²SCAN single point with density of states (6 atoms, 196 k-points, 1,568-point k-mesh for the density of states): 14 s on 4 vCPUs (AMD EPYC).", "Our DFT code, r²SCAN+SOC single point with density of states (6 atoms, 196 k-points, 1,568-point k-mesh for the density of states): 26 s on 16 vCPUs (AMD EPYC).", "Together these used 15 vCPU-minutes."]}}